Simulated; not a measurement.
{"formula": "C7H11CuI2N2", "space_group": "C2/m", "property": "effective masses", "method": {"name": "r²SCAN+rVV10 without spin–orbit coupling or phonons, as the bare bands' conductivity masses, averaged over each edge's carriers at 300 K", "program": "The DFT code and BoltzTraP2 26.3.1", "known_error": "We have no test on bands as narrow as its holes', whose masses depend strongly on the functional, and whose real carriers often hop as small polarons, while in our tests the electrons' masses of 12 semiconductors were 8% off HSE06's."}, "notes": ["A carrier's mass is the harmonic mean over directions.", "The distance to the next band is the least at one k-point, among the states within 0.1 eV of the edge.", "A density-of-states mass gives the effective density of states at 300 K, and can lie under the conductivity mass where a band isn't parabolic.", "Spin–orbit coupling on its heavy atoms can change the masses markedly.", "Values are capped at 50 mₑ. A heavier mass is only rough, and the interpolation's noise can make it far too light.", "Coordinates of k are in the reciprocal axes of the conventional cell.", "The remaining notes are on the crystal's structure and ground state.", "r²SCAN binds monovalent Cu in halides too weakly against divalent Cu and the metal, by 0.3 to 0.5 eV for each Cu atom in our tests against measurement. So it makes the real CuCl, CuBr and CuI unstable, and halides with less Cu too stable.", "r²SCAN+rVV10 puts Cu's and Ag's filled d levels too high, so such a compound's gap is typically 0.6 to 1.1 eV too narrow, and can close."], "values": {"electron_mass_mₑ": 2.4, "electron_masses_by_direction_mₑ": {"along c": 1.1, "along b": 3.4, "normal to the bc plane": 22}, "electron_density_of_states_mass_mₑ": 3.3, "effective_density_of_conduction_states_at_300_K_per_cm3": 1.5e+20, "conduction_bottom_at": "zone-boundary point k = (1, 0, −0.5)", "distance_to_the_next_conduction_band_eV": 0.43, "hole_mass_mₑ": 41, "hole_masses_by_direction_mₑ": {"along b": 18, "at 2° from c": "over 50", "at 2° from the normal to the bc plane": "over 50"}, "hole_density_of_states_mass_mₑ": 14, "effective_density_of_valence_states_at_300_K_per_cm3": 1.3e+21, "valence_top_at": "zone-boundary point k = (0, 0, 0.5)", "distance_to_the_next_valence_band_eV": 0.06}, "structure": {"cell": {"a": 19.377, "b": 6.445, "c": 8.738, "beta": 101.06}, "sites": [["N", "4i", 0.1794, 0, 0.8301], ["N", "4i", 0.26, 0, 0.0634], ["H", "4i", 0.0516, 0, 0.692], ["H", "4i", 0.1407, 0, 0.8952], ["H", "4i", 0.1978, 0, 0.4594], ["H", "4i", 0.2197, 0, 0.1225], ["H", "4i", 0.3108, 0, 0.1212], ["H", "4i", 0.355, 0, 0.8816], ["H", "4i", 0.3928, 0, 0.6369], ["H", "8j", 0.0707, 0.1363, 0.5286], ["H", "8j", 0.1653, 0.3643, 0.5116], ["Cu", "4g", 0, 0.2951, 0], ["C", "4i", 0.084, 0, 0.6028], ["C", "4i", 0.1605, 0, 0.6718], ["C", "4i", 0.2127, 0, 0.5855], ["C", "4i", 0.2473, 0, 0.9077], ["C", "4i", 0.2841, 0, 0.6597], ["C", "4i", 0.3008, 0, 0.8203], ["C", "4i", 0.3403, 0, 0.5647], ["I", "4i", 0.0869, 0, 0.1518], ["I", "4i", 0.4488, 0, 0.2099]], "relaxed_in": "r²SCAN+rVV10", "starting_structure": "a measured one from the Crystallography Open Database"}, "ground_state": {"method": "r²SCAN+rVV10", "program": "dft", "energy_above_hull_meV_per_atom": 127, "magnetic_order": "none"}, "notes_on_the_results": {"notes": ["The valence band comes within 0.02 eV of its top at the zone-boundary point k = (1, 0, −0.5) too.", "Holes, whose edge lies at the zone-boundary point k = (0, 0, 0.5): 18.4 mₑ along b, 59 at 2° from c and 650 at 2° from the normal to the bc plane, with a harmonic mean of 41.1. Their band comes within 0.02 eV of that edge at the zone-boundary point k = (1, 0, −0.5), where the gap counts as direct. Their density-of-states mass, with all bands and valleys, is 14.0 mₑ. At the edge's own wavevector, the next band lies 0.22 eV lower. Among the states within 0.1 eV of the edge, that vertical distance falls to about 0.06 eV.", "The remaining notes are on the crystal's structure and ground state.", "Its volume ends 8% smaller than in the measured structure from which it began. The calculation leaves out thermal and zero-point expansion."]}, "run_times": {"this_property": ["r²SCAN+rVV10 single point with band energies, 5 runs (46 atoms, 25 k-points): from 14 s (bands at 36 k-points) to 60 s (bands at 320 k-points) on 16 vCPUs (AMD EPYC), summing to 3.2 min.", "BoltzTraP2, band interpolation and Boltzmann transport (46 atoms, 6 bands, 459 irreducible k-points): 4 s on 4 vCPUs (AMD EPYC).", "Together these used 52 vCPU-minutes."]}}